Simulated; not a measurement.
{"formula": "LiSr2(CN2)Br3", "space_group": "Fd-3m", "property": "orbital make-up of the electronic states", "method": {"name": "r²SCAN, with Löwdin's projections of the states", "program": "our DFT code", "known_error": "In our tests on 61 crystals, our DFT code and VASP agreed within 0.05 eV on a centre and 1 point on a share nine times in ten, but another choice of orbitals often changes a share by 10 to 60% of itself, and typically moves a centre by 0.1 eV, or by 0.3 for an early metal's d and 0.7 for a metal's p."}, "notes": ["Our DFT code projects the states on free atoms' orbitals, made orthogonal by Löwdin's method, and our own script averages over energy, so counts and shares are approximate.", "A shell's centre is the mean energy of the middle 80% of its filled states, over all its element's atoms, and its marks are the means around their 10% and 90% points. Its count includes its share of the bonds, so a formally empty shell has one too.", "What a shell has below the lowest energy that is counted, as in the 2s bands of N, O and F, is left out, so its count can be short.", "Energies are from the valence-band top, and states are counted down to −12 eV. A shell may have gaps between its marks, so its centre is a mean and needn't be a level. Weight in a distant band can pull a mark far out, and the centre too.", "The shares of the highest filled and the lowest empty state are means over any states that are degenerate with them. Those within 0.3 eV can differ, since a flatter band nearby can outweigh that state.", "The empty d shell of Sr is projected on for the shares, and not for the counts.", "The d shell of Sr is wide enough to take in part of the neighbours' states, so its weight in the filled states can be too high.", "These states are calculated without spin–orbit coupling, which would split Br 4p.", "The remaining notes are on the crystal's structure and ground state.", "The gap in r²SCAN is typically 20 to 30% too narrow, by our tests."], "caution": "Some of these results are doubtful; see the notes after them.", "structure": {"origin_choice": 2, "cell": {"a": 14.632}, "sites": [["Li", "16c", 0, 0, 0], ["Sr", "32e", 0.2783, 0.2783, 0.2783], ["C", "16d", 0.5, 0.5, 0.5], ["N", "32e", 0.4517, 0.4517, 0.4517], ["Br", "48f", 0.3211, 0.125, 0.125]], "relaxed_in": "r²SCAN", "starting_structure": "a calculated one from the Materials Project"}, "values": {"filled_shells": {"C 2p": {"electrons_per_atom": 1.9, "centre_eV": -4.27, "lower_mark_eV": -4.4, "upper_mark_eV": -3.6}, "N 2p": {"electrons_per_atom": 4.1, "centre_eV": -2.36, "lower_mark_eV": -4.8, "upper_mark_eV": -0.1}, "Br 4p": {"electrons_per_atom": 5.7, "centre_eV": -1.86, "lower_mark_eV": -2.9, "upper_mark_eV": -1.1}}, "shares_within_0.3_eV_of_the_valence_band_top_percent": {"N 2p": 85, "Sr 4d": 6, "Br 4p": 6, "the rest": 3}, "shares_within_0.3_eV_of_the_conduction_band_bottom_percent": {"Sr 4d": 9, "Br 4p": 2, "the rest": 89}, "shares_of_the_highest_filled_state_percent": {"N 2p": 89, "Sr 4d": 7, "Br 4p": 2, "the rest": 2}, "shares_of_the_lowest_empty_state_percent": {"Sr 4d": 8, "the rest": 92}}, "ground_state": {"method": "r²SCAN", "program": "our DFT code", "energy_above_hull_meV_per_atom": 0, "magnetic_order": "none"}, "notes_on_the_results": {"notes": ["The rest of the states lies in shells that aren't named, such as most elements' outer s, or in no orbital, as between the atoms. At the conduction-band bottom it is so large that the named shells are a poor description. Most metals' empty p shells aren't projected on, so their neighbours' counts and shares take in part of that weight."]}, "run_times": {"this_property": ["Our DFT code, r²SCAN single point with density of states, 2 runs (36 atoms, 3×3×3 k-mesh, 7×7×7 k-mesh for the density of states): 27 to 35 s each on 16 vCPUs (AMD EPYC).", "Of these, the runs added for the analysis of the shells (methods run: r²SCAN) used 9.3 vCPU-minutes.", "Of these, the runs added for the analysis of the band edges (methods run: r²SCAN) used 7.2 vCPU-minutes.", "A calculation may also rest on runs that weren't added for it."]}}